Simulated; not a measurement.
{"material": "monolayer α-In₂Se₃ (tetrahedral In down) on NbC(100)", "family": "contacts to monolayer semiconductors", "design": {"channel": "tetra-down-In2Se3", "contact": "NbC", "face": null}, "system": "monolayer α-In₂Se₃ (tetrahedral In down) on NbC(100)", "channel": "α-In₂Se₃ (tetrahedral In down)", "contact": "NbC", "contact_structure": "rock salt", "contact_face": "(100)", "method": "One unstrained sheet on a slab of the contact, relaxed in r²SCAN+rVV10 by our DFT code, with 0.1 eV of Gaussian smearing, from a structure that the learned potential PET-MAD had chosen and relaxed. The free sheet's HSE06 band edges, with spin–orbit shifts from r²SCAN in VASP, are placed by the electrostatic potential at the sheet's innermost atoms. The values are the cells' weighted mean.", "check_against_measurements": {"summary": "Against published spectra of 18 monolayers on clean conductors (such as those of Bruix et al.), hole barriers were 0.20 eV off (root mean square, and 0.64 at worst), and the change from one channel to another 0.13 eV off, while three monolayer transistors' electron barriers (Xing et al. and Liu et al.) were 0.16 to 0.63 eV under the calculated ones. The change from one contact to another is much less sure: in those spectra it was 0.23 eV off, no better than predicting no change (0.20), and in devices, mostly of thicker flakes that were calculated as one sheet, it was 0.34 eV off against 0.42, a gain that rests on one laboratory's series, with only 5 of 14 large calculated changes measured at half their size or more. One more measured contact gave no result, as its relaxation didn't settle. A later comparison, with one spectrum each of MoSSe, WSSe, PtTe₂, phosphorene, arsenene and PbI₂ (such as that of Sakano et al.), was worse: their hole barriers were 0.38 eV off (0.73 for phosphorene), and a change of channel 0.41 eV, against 0.73 for predicting none. Beyond those, only the dichalcogenides of Mo and W, PtSe₂, InSe and GaSe were compared. The other properties, the metallic compounds and most of the other contacts weren't.", "properties": {"electron barrier": {"bar": "missed, with an error of 0.23 eV in a change of contact in spectra, against 0.20 for predicting no change, though it met the bar in devices and, over all the spectra, for a change of channel", "least_change_taken_as_resolved": "0.45 eV"}, "hole barrier": {"bar": "missed, with an error of 0.23 eV in a change of contact in spectra, against 0.20 for predicting no change, though it met the bar in devices and, over all the spectra, for a change of channel", "least_change_taken_as_resolved": "0.45 eV"}}, "failed": {"a barrier's change between two contacts, against spectra": "an error in a change of 0.23 eV, against a bar of 0.40 and 0.20 for predicting no change, though it beat that against devices"}}, "limits": "This is an ideal, clean and static contact to an undoped sheet, unlike a metal that is evaporated straight onto one. The free sheet's edges are moved rigidly, which leaves out the contact's screening of the gap and the mixing of their states. Barriers read from transistors can be far lower. Only pure Fe, Co and Ni have spin, and no charge density wave is looked for, though a contact's free top layer can relax into one. The sheet can shift one thin slab's work function by up to about 0.3 eV.", "notes": ["its edges are moved with the potential at its middle, so once carriers enter a band that lies on one side, the barriers can be off by about 0.3 eV"], "definitions": "The electron barrier is the sheet's conduction edge less the Fermi level, and the hole barrier the Fermi level less its valence edge. The spacing is between the two facing planes of atoms. The work of separation parts the two without letting either relax.", "free_sheet": {"structure": "α", "lattice_A": [4.028, 4.028], "ionisation_energy_eV": 5.498, "electron_affinity_eV": 3.96}, "values": {"electron_barrier_eV": -0.005, "hole_barrier_eV": 1.543, "work_function_of_slab_underside_eV": 3.65, "vacuum_level_change_on_adding_sheet_eV": 1.685, "rigid_work_of_separation_J_per_m2": 0.494, "spacing_between_outer_planes_A": 3.12}, "cells": [{"contact_thickness": "4 planes", "contact_strains": [-0.0017, -0.0335], "area_A2": 154.55, "weight": 0.5, "values": {"electron_barrier_eV": -0.015, "hole_barrier_eV": 1.552, "work_function_of_slab_underside_eV": 3.619, "vacuum_level_change_on_adding_sheet_eV": 1.708, "rigid_work_of_separation_J_per_m2": 0.486, "spacing_between_outer_planes_A": 3.14}, "largest_force_eV_per_A": 0.027, "structure_from_learned_potential": {"cell_A": [[0.0, 6.976, 0.0], [-22.153, -3.488, 0.0], [0.0, 0.0, 31.079]], "symbols": ["Se", "In", "Se", "In", "Se", "Se", "In", "Se", "In", "Se", "Se", "In", "Se", "In", "Se", "Se", "In", "Se", "In", "Se", "Se", "In", "Se", "In", "Se", "Se", "In", "Se", "In", "Se", "Se", "In", "Se", "In", "Se", "Se", "In", "Se", "In", "Se", "Se", "In", "Se", "In", "Se", "Se", "In", "Se", "In", "Se", "Se", "In", "Se", "In", "Se", "Nb", "Nb", "Nb", "Nb", "Nb", "Nb", "Nb", "Nb", "Nb", "Nb", "Nb", "Nb", "Nb", "Nb", "Nb", "Nb", "C", "C", "C", "C", "C", "C", "C", "C", "C", "C", "C", "C", "C", "C", "C", "C", "Nb", "Nb", "Nb", "Nb", "Nb", "Nb", "Nb", "Nb", "Nb", "Nb", "Nb", "Nb", "Nb", "Nb", "Nb", "Nb", "C", "C", "C", "C", "C", "C", "C", "C", "C", "C", "C", "C", "C", "C", "C", "C", "Nb", "Nb", "Nb", "Nb", "Nb", "Nb", "Nb", "Nb", "Nb", "Nb", "Nb", "Nb", "Nb", "Nb", "Nb", "Nb", "C", "C", "C", "C", "C", "C", "C", "C", "C", "C", "C", "C", "C", "C", "C", "C", "Nb", "Nb", "Nb", "Nb", "Nb", "Nb", "Nb", "Nb", "Nb", "Nb", "Nb", "Nb", "Nb", "Nb", "Nb", "Nb", "C", "C", "C", "C", "C", "C", "C", "C", "C", "C", "C", "C", "C", "C", "C", "C"], "positions_A": [[-20.247, 5.817, 17.16], [-20.233, 8.161, 18.393], [-20.239, 8.156, 20.891], [-18.208, 6.997, 22.57], [-20.19, 5.824, 23.905], [-16.236, 5.792, 17.095], [-16.252, 8.095, 18.398], [-16.201, 8.141, 20.892], [-14.184, 6.976, 22.634], [-16.217, 5.825, 23.898], [-18.219, 9.274, 17.079], [-18.237, 11.605, 18.375], [-18.209, 11.627, 20.87], [-16.197, 10.48, 22.602], [-18.207, 9.311, 23.887], [-12.207, 5.726, 17.218], [-12.235, 8.072, 18.469], [-12.164, 8.119, 20.968], [-10.157, 6.955, 22.743], [-12.206, 5.798, 23.976], [-14.226, 9.253, 17.178], [-14.258, 11.573, 18.43], [-14.19, 11.626, 20.925], [-12.166, 10.452, 22.677], [-14.21, 9.3, 23.925], [-8.188, 5.807, 17.322], [-8.193, 8.121, 18.585], [-8.146, 8.126, 21.084], [-6.134, 6.939, 22.798], [-8.167, 5.786, 24.076], [-10.193, 9.244, 17.257], [-10.216, 11.571, 18.529], [-10.148, 11.603, 21.028], [-8.15, 10.433, 22.792], [-10.197, 9.28, 24.038], [-4.134, 5.849, 17.321], [-4.112, 8.184, 18.567], [-4.115, 8.138, 21.067], [-2.106, 6.964, 22.746], [-4.098, 5.791, 24.069], [-6.167, 9.317, 17.373], [-6.155, 11.654, 18.59], [-6.135, 11.624, 21.09], [-4.115, 10.439, 22.772], [-6.127, 9.274, 24.078], [-0.117, 5.89, 17.214], [-0.086, 8.193, 18.49], [-0.109, 8.158, 20.981], [1.93, 6.988, 22.604], [-0.043, 5.816, 23.966], [-2.109, 9.367, 17.259], [-2.095, 11.684, 18.529], [-2.11, 11.637, 21.026], [-0.091, 10.464, 22.678], [-2.07, 9.296, 24.032], [-2.781, 5.669, 13.707], [-1.396, 2.831, 13.715], [-0.006, -0.009, 13.71], [-5.541, 4.359, 13.701], [-4.16, 1.527, 13.701], [-8.303, 3.053, 13.703], [-6.923, 0.218, 13.702], [-12.456, 4.588, 13.709], [-11.068, 1.75, 13.71], [-9.684, -1.088, 13.705], [-15.222, 3.265, 13.707], [-13.841, 0.441, 13.704], [-18.005, 1.969, 13.735], [-16.609, -0.876, 13.731], [-20.773, 0.651, 13.703], [-19.394, -2.171, 13.708], [-21.473, -1.419, 13.935], [-20.086, 2.729, 13.948], [-18.695, -0.109, 13.951], [-2.084, 0.754, 13.951], [-0.7, 4.895, 13.937], [-4.856, -0.541, 13.935], [-3.472, 3.599, 13.952], [-8.991, 0.981, 13.95], [-7.609, 5.118, 13.937], [-6.232, 2.288, 13.93], [-11.762, -0.317, 13.934], [-10.378, 3.825, 13.947], [-14.525, -1.638, 13.948], [-13.142, 2.509, 13.934], [-17.307, 4.035, 13.943], [-15.916, 1.201, 13.95], [-2.077, 0.763, 11.544], [-0.692, 4.905, 11.544], [-21.461, -1.417, 11.544], [-4.846, -0.545, 11.544], [-3.461, 3.597, 11.544], [-7.615, 5.123, 11.544], [-6.231, 2.289, 11.544], [-11.769, -0.327, 11.544], [-10.384, 3.815, 11.544], [-9.0, 0.981, 11.544], [-14.538, -1.635, 11.544], [-13.153, 2.507, 11.544], [-17.307, 4.033, 11.544], [-15.922, 1.199, 11.544], [-20.076, 2.725, 11.544], [-18.692, -0.109, 11.544], [-20.768, 0.654, 11.632], [-19.384, -2.18, 11.632], [-17.999, 1.962, 11.632], [-1.385, 2.834, 11.632], [0.0, 0.0, 11.632], [-4.154, 1.526, 11.632], [-2.769, 5.668, 11.632], [-8.307, 3.052, 11.632], [-6.923, 0.218, 11.632], [-5.538, 4.36, 11.632], [-11.076, 1.744, 11.632], [-9.692, -1.09, 11.632], [-13.846, 0.436, 11.632], [-12.461, 4.578, 11.632], [-16.615, -0.872, 11.632], [-15.23, 3.27, 11.632], [-1.385, 2.834, 9.409], [0.0, 0.0, 9.409], [-20.768, 0.654, 9.409], [-4.154, 1.526, 9.409], [-2.769, 5.668, 9.409], [-6.923, 0.218, 9.409], [-5.538, 4.36, 9.409], [-11.076, 1.744, 9.409], [-9.692, -1.09, 9.409], [-8.307, 3.052, 9.409], [-13.846, 0.436, 9.409], [-12.461, 4.578, 9.409], [-16.615, -0.872, 9.409], [-15.23, 3.27, 9.409], [-19.384, -2.18, 9.409], [-17.999, 1.962, 9.409], [-20.076, 2.725, 9.298], [-18.692, -0.109, 9.298], [-17.307, 4.033, 9.298], [-0.692, 4.905, 9.298], [-21.461, -1.417, 9.298], [-3.461, 3.597, 9.298], [-2.077, 0.763, 9.298], [-7.615, 5.123, 9.298], [-6.231, 2.289, 9.298], [-4.846, -0.545, 9.298], [-10.384, 3.815, 9.298], [-9.0, 0.981, 9.298], [-13.153, 2.507, 9.298], [-11.769, -0.327, 9.298], [-15.922, 1.199, 9.298], [-14.538, -1.635, 9.298], [-0.692, 4.905, 7.226], [-21.461, -1.417, 7.226], [-20.076, 2.725, 7.226], [-3.461, 3.597, 7.226], [-2.077, 0.763, 7.226], [-6.231, 2.289, 7.226], [-4.846, -0.545, 7.226], [-10.384, 3.815, 7.226], [-9.0, 0.981, 7.226], [-7.615, 5.123, 7.226], [-13.153, 2.507, 7.226], [-11.769, -0.327, 7.226], [-15.922, 1.199, 7.226], [-14.538, -1.635, 7.226], [-18.692, -0.109, 7.226], [-17.307, 4.033, 7.226], [-19.384, -2.18, 7.0], [-17.999, 1.962, 7.0], [-16.615, -0.872, 7.0], [0.0, 0.0, 7.0], [-20.768, 0.654, 7.0], [-2.769, 5.668, 7.0], [-1.385, 2.834, 7.0], [-6.923, 0.218, 7.0], [-5.538, 4.36, 7.0], [-4.154, 1.526, 7.0], [-9.692, -1.09, 7.0], [-8.307, 3.052, 7.0], [-12.461, 4.578, 7.0], [-11.076, 1.744, 7.0], [-15.23, 3.27, 7.0], [-13.846, 0.436, 7.0]]}, "structure_after_dft": {"cell_A": [[0.0, 6.976, 0.0], [-22.153, -3.488, 0.0], [0.0, 0.0, 31.079]], "symbols": ["Se", "In", "Se", "In", "Se", "Se", "In", "Se", "In", "Se", "Se", "In", "Se", "In", "Se", "Se", "In", "Se", "In", "Se", "Se", "In", "Se", "In", "Se", "Se", "In", "Se", "In", "Se", "Se", "In", "Se", "In", "Se", "Se", "In", "Se", "In", "Se", "Se", "In", "Se", "In", "Se", "Se", "In", "Se", "In", "Se", "Se", "In", "Se", "In", "Se", "Nb", "Nb", "Nb", "Nb", "Nb", "Nb", "Nb", "Nb", "Nb", "Nb", "Nb", "Nb", "Nb", "Nb", "Nb", "Nb", "C", "C", "C", "C", "C", "C", "C", "C", "C", "C", "C", "C", "C", "C", "C", "C", "Nb", "Nb", "Nb", "Nb", "Nb", "Nb", "Nb", "Nb", "Nb", "Nb", "Nb", "Nb", "Nb", "Nb", "Nb", "Nb", "C", "C", "C", "C", "C", "C", "C", "C", "C", "C", "C", "C", "C", "C", "C", "C", "Nb", "Nb", "Nb", "Nb", "Nb", "Nb", "Nb", "Nb", "Nb", "Nb", "Nb", "Nb", "Nb", "Nb", "Nb", "Nb", "C", "C", "C", "C", "C", "C", "C", "C", "C", "C", "C", "C", "C", "C", "C", "C", "Nb", "Nb", "Nb", "Nb", "Nb", "Nb", "Nb", "Nb", "Nb", "Nb", "Nb", "Nb", "Nb", "Nb", "Nb", "Nb", "C", "C", "C", "C", "C", "C", "C", "C", "C", "C", "C", "C", "C", "C", "C", "C"], "positions_A": [[-20.213, 5.843, 16.969], [-20.211, 8.192, 18.209], [-20.243, 8.153, 20.722], [-18.221, 6.994, 22.394], [-20.212, 5.825, 23.73], [-16.225, 5.825, 16.916], [-16.241, 8.116, 18.225], [-16.215, 8.134, 20.73], [-14.196, 6.974, 22.436], [-16.224, 5.823, 23.729], [-18.196, 9.294, 16.906], [-18.21, 11.633, 18.193], [-18.219, 11.623, 20.704], [-16.211, 10.479, 22.414], [-18.222, 9.313, 23.72], [-12.202, 5.701, 17.011], [-12.228, 8.065, 18.26], [-12.177, 8.109, 20.778], [-10.173, 6.952, 22.521], [-12.213, 5.794, 23.785], [-14.241, 9.261, 16.986], [-14.245, 11.581, 18.241], [-14.203, 11.619, 20.751], [-12.181, 10.448, 22.467], [-14.218, 9.298, 23.746], [-8.172, 5.805, 17.11], [-8.18, 8.116, 18.368], [-8.159, 8.117, 20.88], [-6.147, 6.939, 22.567], [-8.177, 5.784, 23.866], [-10.19, 9.228, 17.029], [-10.199, 11.553, 18.314], [-10.161, 11.591, 20.829], [-8.166, 10.43, 22.565], [-10.206, 9.275, 23.836], [-4.097, 5.841, 17.086], [-4.067, 8.189, 18.328], [-4.12, 8.133, 20.845], [-2.118, 6.969, 22.507], [-4.108, 5.793, 23.849], [-6.148, 9.314, 17.156], [-6.122, 11.654, 18.376], [-6.143, 11.617, 20.888], [-4.127, 10.439, 22.538], [-6.137, 9.273, 23.863], [-0.08, 5.93, 17.0], [-0.057, 8.225, 18.284], [-0.11, 8.158, 20.787], [1.918, 6.987, 22.413], [-0.068, 5.821, 23.771], [-2.057, 9.394, 17.009], [-2.057, 11.698, 18.305], [-2.112, 11.632, 20.815], [-0.101, 10.469, 22.464], [-2.088, 9.298, 23.82], [-2.784, 5.666, 13.805], [-1.399, 2.824, 13.823], [-0.008, -0.016, 13.815], [-5.54, 4.358, 13.794], [-4.163, 1.526, 13.792], [-8.302, 3.052, 13.794], [-6.922, 0.216, 13.796], [-12.452, 4.592, 13.812], [-11.064, 1.754, 13.813], [-9.681, -1.086, 13.8], [-15.218, 3.266, 13.805], [-13.837, 0.443, 13.794], [-18.005, 1.967, 13.836], [-16.607, -0.875, 13.834], [-20.776, 0.647, 13.794], [-19.395, -2.174, 13.807], [-21.474, -1.423, 13.939], [-20.085, 2.724, 13.955], [-18.694, -0.109, 13.957], [-2.086, 0.75, 13.955], [-0.702, 4.891, 13.934], [-4.857, -0.541, 13.937], [-3.473, 3.596, 13.96], [-8.99, 0.981, 13.955], [-7.608, 5.117, 13.934], [-6.232, 2.288, 13.924], [-11.759, -0.312, 13.931], [-10.377, 3.828, 13.954], [-14.526, -1.635, 13.953], [-13.138, 2.513, 13.933], [-17.307, 4.036, 13.95], [-15.917, 1.202, 13.959], [-2.077, 0.763, 11.62], [-0.692, 4.905, 11.62], [-21.461, -1.417, 11.62], [-4.846, -0.545, 11.62], [-3.461, 3.597, 11.62], [-7.615, 5.123, 11.62], [-6.231, 2.289, 11.62], [-11.769, -0.327, 11.62], [-10.384, 3.815, 11.62], [-9.0, 0.981, 11.62], [-14.538, -1.635, 11.62], [-13.153, 2.507, 11.62], [-17.307, 4.033, 11.62], [-15.922, 1.199, 11.62], [-20.076, 2.725, 11.62], [-18.692, -0.109, 11.62], [-20.768, 0.654, 11.745], [-19.384, -2.18, 11.745], [-17.999, 1.962, 11.745], [-1.385, 2.834, 11.745], [0.0, 0.0, 11.745], [-4.154, 1.526, 11.745], [-2.769, 5.668, 11.745], [-8.307, 3.052, 11.745], [-6.923, 0.218, 11.745], [-5.538, 4.36, 11.745], [-11.076, 1.744, 11.745], [-9.692, -1.09, 11.745], [-13.846, 0.436, 11.745], [-12.461, 4.578, 11.745], [-16.615, -0.872, 11.745], [-15.23, 3.27, 11.745], [-1.385, 2.834, 9.512], [0.0, 0.0, 9.512], [-20.768, 0.654, 9.512], [-4.154, 1.526, 9.512], [-2.769, 5.668, 9.512], [-6.923, 0.218, 9.512], [-5.538, 4.36, 9.512], [-11.076, 1.744, 9.512], [-9.692, -1.09, 9.512], [-8.307, 3.052, 9.512], [-13.846, 0.436, 9.512], [-12.461, 4.578, 9.512], [-16.615, -0.872, 9.512], [-15.23, 3.27, 9.512], [-19.384, -2.18, 9.512], [-17.999, 1.962, 9.512], [-20.076, 2.725, 9.363], [-18.692, -0.109, 9.363], [-17.307, 4.033, 9.363], [-0.692, 4.905, 9.363], [-21.461, -1.417, 9.363], [-3.461, 3.597, 9.363], [-2.077, 0.763, 9.363], [-7.615, 5.123, 9.363], [-6.231, 2.289, 9.363], [-4.846, -0.545, 9.363], [-10.384, 3.815, 9.363], [-9.0, 0.981, 9.363], [-13.153, 2.507, 9.363], [-11.769, -0.327, 9.363], [-15.922, 1.199, 9.363], [-14.538, -1.635, 9.363], [-0.692, 4.905, 7.317], [-21.461, -1.417, 7.317], [-20.076, 2.725, 7.317], [-3.461, 3.597, 7.317], [-2.077, 0.763, 7.317], [-6.231, 2.289, 7.317], [-4.846, -0.545, 7.317], [-10.384, 3.815, 7.317], [-9.0, 0.981, 7.317], [-7.615, 5.123, 7.317], [-13.153, 2.507, 7.317], [-11.769, -0.327, 7.317], [-15.922, 1.199, 7.317], [-14.538, -1.635, 7.317], [-18.692, -0.109, 7.317], [-17.307, 4.033, 7.317], [-19.384, -2.18, 7.139], [-17.999, 1.962, 7.139], [-16.615, -0.872, 7.139], [0.0, 0.0, 7.139], [-20.768, 0.654, 7.139], [-2.769, 5.668, 7.139], [-1.385, 2.834, 7.139], [-6.923, 0.218, 7.139], [-5.538, 4.36, 7.139], [-4.154, 1.526, 7.139], [-9.692, -1.09, 7.139], [-8.307, 3.052, 7.139], [-12.461, 4.578, 7.139], [-11.076, 1.744, 7.139], [-15.23, 3.27, 7.139], [-13.846, 0.436, 7.139]]}}, {"contact_thickness": "5 planes", "contact_strains": [-0.0017, -0.0335], "area_A2": 154.55, "weight": 0.5, "values": {"electron_barrier_eV": 0.004, "hole_barrier_eV": 1.534, "work_function_of_slab_underside_eV": 3.681, "vacuum_level_change_on_adding_sheet_eV": 1.662, "rigid_work_of_separation_J_per_m2": 0.502, "spacing_between_outer_planes_A": 3.1}, "largest_force_eV_per_A": 0.029, "structure_from_learned_potential": {"cell_A": [[0.0, 6.976, 0.0], [-22.153, -3.488, 0.0], [0.0, 0.0, 33.326]], "symbols": ["Se", "In", "Se", "In", "Se", "Se", "In", "Se", "In", "Se", "Se", "In", "Se", "In", "Se", "Se", "In", "Se", "In", "Se", "Se", "In", "Se", "In", "Se", "Se", "In", "Se", "In", "Se", "Se", "In", "Se", "In", "Se", "Se", "In", "Se", "In", "Se", "Se", "In", "Se", "In", "Se", "Se", "In", "Se", "In", "Se", "Se", "In", "Se", "In", "Se", "Nb", "Nb", "Nb", "Nb", "Nb", "Nb", "Nb", "Nb", "Nb", "Nb", "Nb", "Nb", "Nb", "Nb", "Nb", "Nb", "C", "C", "C", "C", "C", "C", "C", "C", "C", "C", "C", "C", "C", "C", "C", "C", "Nb", "Nb", "Nb", "Nb", "Nb", "Nb", "Nb", "Nb", "Nb", "Nb", "Nb", "Nb", "Nb", "Nb", "Nb", "Nb", "C", "C", "C", "C", "C", "C", "C", "C", "C", "C", "C", "C", "C", "C", "C", "C", "Nb", "Nb", "Nb", "Nb", "Nb", "Nb", "Nb", "Nb", "Nb", "Nb", "Nb", "Nb", "Nb", "Nb", "Nb", "Nb", "C", "C", "C", "C", "C", "C", "C", "C", "C", "C", "C", "C", "C", "C", "C", "C", "Nb", "Nb", "Nb", "Nb", "Nb", "Nb", "Nb", "Nb", "Nb", "Nb", "Nb", "Nb", "Nb", "Nb", "Nb", "Nb", "C", "C", "C", "C", "C", "C", "C", "C", "C", "C", "C", "C", "C", "C", "C", "C", "Nb", "Nb", "Nb", "Nb", "Nb", "Nb", "Nb", "Nb", "Nb", "Nb", "Nb", "Nb", "Nb", "Nb", "Nb", "Nb", "C", "C", "C", "C", "C", "C", "C", "C", "C", "C", "C", "C", "C", "C", "C", "C"], "positions_A": [[-29.526, 0.653, 19.559], [-29.529, 2.991, 20.807], [-29.487, 3.002, 23.307], [-27.487, 1.83, 25.038], [-29.516, 0.668, 26.309], [-25.489, 0.758, 19.583], [-25.465, 3.076, 20.824], [-25.478, 3.032, 23.318], [-23.454, 1.847, 24.966], [-25.447, 0.679, 26.299], [-27.503, 4.198, 19.562], [-27.497, 6.518, 20.826], [-27.482, 6.502, 23.325], [-25.474, 5.323, 25.018], [-27.486, 4.16, 26.326], [-21.428, 0.75, 19.435], [-21.416, 3.074, 20.713], [-21.436, 3.035, 23.21], [-19.426, 1.875, 24.89], [-21.41, 0.702, 26.223], [-23.458, 4.234, 19.537], [-23.431, 6.575, 20.758], [-23.456, 6.527, 23.256], [-21.438, 5.353, 24.921], [-23.42, 4.178, 26.258], [-17.442, 0.705, 19.392], [-17.44, 3.022, 20.65], [-17.427, 3.043, 23.142], [-15.39, 1.877, 24.824], [-17.388, 0.713, 26.141], [-19.434, 4.248, 19.387], [-19.432, 6.546, 20.691], [-19.438, 6.53, 23.183], [-17.409, 5.366, 24.845], [-19.398, 4.201, 26.181], [-13.426, 0.615, 19.353], [-13.443, 2.932, 20.66], [-13.376, 3.006, 23.156], [-11.373, 1.851, 24.931], [-13.416, 0.699, 26.172], [-15.414, 4.104, 19.357], [-15.443, 6.453, 20.621], [-15.398, 6.507, 23.117], [-13.379, 5.359, 24.868], [-15.4, 4.194, 26.135], [-9.402, 0.631, 19.552], [-9.419, 2.972, 20.776], [-9.354, 3.007, 23.273], [-7.341, 1.829, 25.016], [-9.388, 0.674, 26.264], [-11.419, 4.124, 19.455], [-11.454, 6.433, 20.723], [-11.374, 6.498, 23.219], [-9.357, 5.321, 24.982], [-11.409, 4.175, 26.221], [-2.776, 5.662, 15.968], [-1.394, 2.83, 15.965], [-0.016, 0.003, 15.971], [-5.542, 4.36, 15.968], [-4.158, 1.524, 15.97], [-8.305, 3.057, 15.968], [-6.922, 0.221, 15.967], [-12.45, 4.577, 15.975], [-11.069, 1.745, 15.967], [-9.687, -1.085, 15.967], [-15.233, 3.282, 15.986], [-13.838, 0.44, 15.996], [-18.0, 1.953, 15.971], [-16.62, -0.866, 15.969], [-20.783, 0.655, 15.988], [-19.39, -2.189, 15.992], [-21.473, -1.423, 16.217], [-20.083, 2.715, 16.21], [-18.698, -0.115, 16.205], [-2.09, 0.761, 16.197], [-0.708, 4.907, 16.21], [-4.846, -0.553, 16.207], [-3.467, 3.588, 16.198], [-8.994, 0.986, 16.194], [-7.615, 5.132, 16.202], [-6.232, 2.291, 16.209], [-11.754, -0.329, 16.216], [-10.371, 3.812, 16.201], [-14.533, -1.627, 16.205], [-13.145, 2.517, 16.214], [-17.31, 4.032, 16.208], [-15.919, 1.202, 16.209], [-2.077, 0.763, 13.834], [-0.692, 4.905, 13.834], [-21.461, -1.417, 13.834], [-4.846, -0.545, 13.834], [-3.461, 3.597, 13.834], [-7.615, 5.123, 13.834], [-6.231, 2.289, 13.834], [-11.769, -0.327, 13.834], [-10.384, 3.815, 13.834], [-9.0, 0.981, 13.834], [-14.538, -1.635, 13.834], [-13.153, 2.507, 13.834], [-17.307, 4.033, 13.834], [-15.922, 1.199, 13.834], [-20.076, 2.725, 13.834], [-18.692, -0.109, 13.834], [-20.768, 0.654, 13.875], [-19.384, -2.18, 13.875], [-17.999, 1.962, 13.875], [-1.385, 2.834, 13.875], [0.0, 0.0, 13.875], [-4.154, 1.526, 13.875], [-2.769, 5.668, 13.875], [-8.307, 3.052, 13.875], [-6.923, 0.218, 13.875], [-5.538, 4.36, 13.875], [-11.076, 1.744, 13.875], [-9.692, -1.09, 13.875], [-13.846, 0.436, 13.875], [-12.461, 4.578, 13.875], [-16.615, -0.872, 13.875], [-15.23, 3.27, 13.875], [-1.385, 2.834, 11.606], [0.0, 0.0, 11.606], [-20.768, 0.654, 11.606], [-4.154, 1.526, 11.606], [-2.769, 5.668, 11.606], [-6.923, 0.218, 11.606], [-5.538, 4.36, 11.606], [-11.076, 1.744, 11.606], [-9.692, -1.09, 11.606], [-8.307, 3.052, 11.606], [-13.846, 0.436, 11.606], [-12.461, 4.578, 11.606], [-16.615, -0.872, 11.606], [-15.23, 3.27, 11.606], [-19.384, -2.18, 11.606], [-17.999, 1.962, 11.606], [-20.076, 2.725, 11.601], [-18.692, -0.109, 11.601], [-17.307, 4.033, 11.601], [-0.692, 4.905, 11.601], [-21.461, -1.417, 11.601], [-3.461, 3.597, 11.601], [-2.077, 0.763, 11.601], [-7.615, 5.123, 11.601], [-6.231, 2.289, 11.601], [-4.846, -0.545, 11.601], [-10.384, 3.815, 11.601], [-9.0, 0.981, 11.601], [-13.153, 2.507, 11.601], [-11.769, -0.327, 11.601], [-15.922, 1.199, 11.601], [-14.538, -1.635, 11.601], [-0.692, 4.905, 9.378], [-21.461, -1.417, 9.378], [-20.076, 2.725, 9.378], [-3.461, 3.597, 9.378], [-2.077, 0.763, 9.378], [-6.231, 2.289, 9.378], [-4.846, -0.545, 9.378], [-10.384, 3.815, 9.378], [-9.0, 0.981, 9.378], [-7.615, 5.123, 9.378], [-13.153, 2.507, 9.378], [-11.769, -0.327, 9.378], [-15.922, 1.199, 9.378], [-14.538, -1.635, 9.378], [-18.692, -0.109, 9.378], [-17.307, 4.033, 9.378], [-19.384, -2.18, 9.324], [-17.999, 1.962, 9.324], [-16.615, -0.872, 9.324], [0.0, 0.0, 9.324], [-20.768, 0.654, 9.324], [-2.769, 5.668, 9.324], [-1.385, 2.834, 9.324], [-6.923, 0.218, 9.324], [-5.538, 4.36, 9.324], [-4.154, 1.526, 9.324], [-9.692, -1.09, 9.324], [-8.307, 3.052, 9.324], [-12.461, 4.578, 9.324], [-11.076, 1.744, 9.324], [-15.23, 3.27, 9.324], [-13.846, 0.436, 9.324], [0.0, 0.0, 7.231], [-20.768, 0.654, 7.231], [-19.384, -2.18, 7.231], [-2.769, 5.668, 7.231], [-1.385, 2.834, 7.231], [-5.538, 4.36, 7.231], [-4.154, 1.526, 7.231], [-9.692, -1.09, 7.231], [-8.307, 3.052, 7.231], [-6.923, 0.218, 7.231], [-12.461, 4.578, 7.231], [-11.076, 1.744, 7.231], [-15.23, 3.27, 7.231], [-13.846, 0.436, 7.231], [-17.999, 1.962, 7.231], [-16.615, -0.872, 7.231], [-18.692, -0.109, 7.0], [-17.307, 4.033, 7.0], [-15.922, 1.199, 7.0], [-21.461, -1.417, 7.0], [-20.076, 2.725, 7.0], [-2.077, 0.763, 7.0], [-0.692, 4.905, 7.0], [-6.231, 2.289, 7.0], [-4.846, -0.545, 7.0], [-3.461, 3.597, 7.0], [-9.0, 0.981, 7.0], [-7.615, 5.123, 7.0], [-11.769, -0.327, 7.0], [-10.384, 3.815, 7.0], [-14.538, -1.635, 7.0], [-13.153, 2.507, 7.0]]}, "structure_after_dft": {"cell_A": [[0.0, 6.976, 0.0], [-22.153, -3.488, 0.0], [0.0, 0.0, 33.326]], "symbols": ["Se", "In", "Se", "In", "Se", "Se", "In", "Se", "In", "Se", "Se", "In", "Se", "In", "Se", "Se", "In", "Se", "In", "Se", "Se", "In", "Se", "In", "Se", "Se", "In", "Se", "In", "Se", "Se", "In", "Se", "In", "Se", "Se", "In", "Se", "In", "Se", "Se", "In", "Se", "In", "Se", "Se", "In", "Se", "In", "Se", "Se", "In", "Se", "In", "Se", "Nb", "Nb", "Nb", "Nb", "Nb", "Nb", "Nb", "Nb", "Nb", "Nb", "Nb", "Nb", "Nb", "Nb", "Nb", "Nb", "C", "C", "C", "C", "C", "C", "C", "C", "C", "C", "C", "C", "C", "C", "C", "C", "Nb", "Nb", "Nb", "Nb", "Nb", "Nb", "Nb", "Nb", "Nb", "Nb", "Nb", "Nb", "Nb", "Nb", "Nb", "Nb", "C", "C", "C", "C", "C", "C", "C", "C", "C", "C", "C", "C", "C", "C", "C", "C", "Nb", "Nb", "Nb", "Nb", "Nb", "Nb", "Nb", "Nb", "Nb", "Nb", "Nb", "Nb", "Nb", "Nb", "Nb", "Nb", "C", "C", "C", "C", "C", "C", "C", "C", "C", "C", "C", "C", "C", "C", "C", "C", "Nb", "Nb", "Nb", "Nb", "Nb", "Nb", "Nb", "Nb", "Nb", "Nb", "Nb", "Nb", "Nb", "Nb", "Nb", "Nb", "C", "C", "C", "C", "C", "C", "C", "C", "C", "C", "C", "C", "C", "C", "C", "C", "Nb", "Nb", "Nb", "Nb", "Nb", "Nb", "Nb", "Nb", "Nb", "Nb", "Nb", "Nb", "Nb", "Nb", "Nb", "Nb", "C", "C", "C", "C", "C", "C", "C", "C", "C", "C", "C", "C", "C", "C", "C", "C"], "positions_A": [[-29.501, 0.651, 19.332], [-29.494, 3.002, 20.582], [-29.495, 2.988, 23.1], [-27.503, 1.822, 24.817], [-29.534, 0.658, 26.098], [-25.462, 0.782, 19.357], [-25.429, 3.09, 20.615], [-25.49, 3.022, 23.121], [-23.465, 1.842, 24.731], [-25.456, 0.675, 26.09], [-27.461, 4.22, 19.336], [-27.468, 6.53, 20.612], [-27.491, 6.491, 23.125], [-25.486, 5.317, 24.798], [-27.501, 4.155, 26.118], [-21.378, 0.757, 19.188], [-21.374, 3.087, 20.471], [-21.445, 3.023, 22.984], [-19.444, 1.872, 24.658], [-21.427, 0.697, 26.005], [-23.426, 4.235, 19.302], [-23.39, 6.587, 20.52], [-23.466, 6.516, 23.036], [-21.453, 5.35, 24.678], [-23.426, 4.173, 26.042], [-17.435, 0.733, 19.178], [-17.417, 3.05, 20.44], [-17.439, 3.03, 22.947], [-15.411, 1.863, 24.618], [-17.414, 0.705, 25.941], [-19.399, 4.287, 19.163], [-19.404, 6.57, 20.478], [-19.447, 6.52, 22.98], [-17.426, 5.356, 24.629], [-19.422, 4.196, 25.97], [-13.413, 0.64, 19.157], [-13.437, 2.956, 20.464], [-13.396, 2.987, 22.972], [-11.392, 1.839, 24.717], [-13.435, 0.687, 25.98], [-15.399, 4.108, 19.147], [-15.428, 6.479, 20.404], [-15.414, 6.486, 22.921], [-13.403, 5.344, 24.66], [-15.422, 4.183, 25.945], [-9.393, 0.632, 19.34], [-9.403, 2.988, 20.551], [-9.373, 2.994, 23.067], [-7.357, 1.82, 24.785], [-9.399, 0.663, 26.056], [-11.434, 4.152, 19.251], [-11.441, 6.455, 20.522], [-11.394, 6.484, 23.03], [-9.375, 5.31, 24.752], [-11.422, 4.166, 26.021], [-2.777, 5.655, 16.068], [-1.395, 2.827, 16.057], [-0.019, 0.003, 16.068], [-5.542, 4.36, 16.063], [-4.163, 1.518, 16.07], [-8.298, 3.061, 16.067], [-6.918, 0.224, 16.061], [-12.44, 4.577, 16.082], [-11.063, 1.746, 16.058], [-9.682, -1.08, 16.062], [-15.231, 3.289, 16.096], [-13.833, 0.445, 16.106], [-17.996, 1.947, 16.075], [-16.616, -0.865, 16.062], [-20.788, 0.652, 16.103], [-19.388, -2.196, 16.107], [-21.475, -1.425, 16.246], [-20.085, 2.714, 16.229], [-18.698, -0.118, 16.224], [-2.092, 0.759, 16.204], [-0.711, 4.905, 16.233], [-4.847, -0.558, 16.228], [-3.467, 3.582, 16.207], [-8.99, 0.991, 16.199], [-7.615, 5.139, 16.217], [-6.232, 2.292, 16.238], [-11.75, -0.325, 16.24], [-10.365, 3.814, 16.213], [-14.53, -1.621, 16.223], [-13.143, 2.52, 16.237], [-17.308, 4.031, 16.234], [-15.916, 1.203, 16.229], [-2.077, 0.763, 13.937], [-0.692, 4.905, 13.937], [-21.461, -1.417, 13.937], [-4.846, -0.545, 13.937], [-3.461, 3.597, 13.937], [-7.615, 5.123, 13.937], [-6.231, 2.289, 13.937], [-11.769, -0.327, 13.937], [-10.384, 3.815, 13.937], [-9.0, 0.981, 13.937], [-14.538, -1.635, 13.937], [-13.153, 2.507, 13.937], [-17.307, 4.033, 13.937], [-15.922, 1.199, 13.937], [-20.076, 2.725, 13.937], [-18.692, -0.109, 13.937], [-20.768, 0.654, 13.944], [-19.384, -2.18, 13.944], [-17.999, 1.962, 13.944], [-1.385, 2.834, 13.944], [0.0, 0.0, 13.944], [-4.154, 1.526, 13.944], [-2.769, 5.668, 13.944], [-8.307, 3.052, 13.944], [-6.923, 0.218, 13.944], [-5.538, 4.36, 13.944], [-11.076, 1.744, 13.944], [-9.692, -1.09, 13.944], [-13.846, 0.436, 13.944], [-12.461, 4.578, 13.944], [-16.615, -0.872, 13.944], [-15.23, 3.27, 13.944], [-1.385, 2.834, 11.684], [0.0, 0.0, 11.684], [-20.768, 0.654, 11.684], [-4.154, 1.526, 11.684], [-2.769, 5.668, 11.684], [-6.923, 0.218, 11.684], [-5.538, 4.36, 11.684], [-11.076, 1.744, 11.684], [-9.692, -1.09, 11.684], [-8.307, 3.052, 11.684], [-13.846, 0.436, 11.684], [-12.461, 4.578, 11.684], [-16.615, -0.872, 11.684], [-15.23, 3.27, 11.684], [-19.384, -2.18, 11.684], [-17.999, 1.962, 11.684], [-20.076, 2.725, 11.686], [-18.692, -0.109, 11.686], [-17.307, 4.033, 11.686], [-0.692, 4.905, 11.686], [-21.461, -1.417, 11.686], [-3.461, 3.597, 11.686], [-2.077, 0.763, 11.686], [-7.615, 5.123, 11.686], [-6.231, 2.289, 11.686], [-4.846, -0.545, 11.686], [-10.384, 3.815, 11.686], [-9.0, 0.981, 11.686], [-13.153, 2.507, 11.686], [-11.769, -0.327, 11.686], [-15.922, 1.199, 11.686], [-14.538, -1.635, 11.686], [-0.692, 4.905, 9.447], [-21.461, -1.417, 9.447], [-20.076, 2.725, 9.447], [-3.461, 3.597, 9.447], [-2.077, 0.763, 9.447], [-6.231, 2.289, 9.447], [-4.846, -0.545, 9.447], [-10.384, 3.815, 9.447], [-9.0, 0.981, 9.447], [-7.615, 5.123, 9.447], [-13.153, 2.507, 9.447], [-11.769, -0.327, 9.447], [-15.922, 1.199, 9.447], [-14.538, -1.635, 9.447], [-18.692, -0.109, 9.447], [-17.307, 4.033, 9.447], [-19.384, -2.18, 9.422], [-17.999, 1.962, 9.422], [-16.615, -0.872, 9.422], [0.0, 0.0, 9.422], [-20.768, 0.654, 9.422], [-2.769, 5.668, 9.422], [-1.385, 2.834, 9.422], [-6.923, 0.218, 9.422], [-5.538, 4.36, 9.422], [-4.154, 1.526, 9.422], [-9.692, -1.09, 9.422], [-8.307, 3.052, 9.422], [-12.461, 4.578, 9.422], [-11.076, 1.744, 9.422], [-15.23, 3.27, 9.422], [-13.846, 0.436, 9.422], [0.0, 0.0, 7.312], [-20.768, 0.654, 7.312], [-19.384, -2.18, 7.312], [-2.769, 5.668, 7.312], [-1.385, 2.834, 7.312], [-5.538, 4.36, 7.312], [-4.154, 1.526, 7.312], [-9.692, -1.09, 7.312], [-8.307, 3.052, 7.312], [-6.923, 0.218, 7.312], [-12.461, 4.578, 7.312], [-11.076, 1.744, 7.312], [-15.23, 3.27, 7.312], [-13.846, 0.436, 7.312], [-17.999, 1.962, 7.312], [-16.615, -0.872, 7.312], [-18.692, -0.109, 7.122], [-17.307, 4.033, 7.122], [-15.922, 1.199, 7.122], [-21.461, -1.417, 7.122], [-20.076, 2.725, 7.122], [-2.077, 0.763, 7.122], [-0.692, 4.905, 7.122], [-6.231, 2.289, 7.122], [-4.846, -0.545, 7.122], [-3.461, 3.597, 7.122], [-9.0, 0.981, 7.122], [-7.615, 5.123, 7.122], [-11.769, -0.327, 7.122], [-10.384, 3.815, 7.122], [-14.538, -1.635, 7.122], [-13.153, 2.507, 7.122]]}}], "notes_on_the_results": {"notes": ["the sheet is polar, so its ionisation energy and affinity are those of the side that faces the contact; on the free sheet's far side the vacuum level differs from that side's by +1.36 eV, in r²SCAN", "in the slab's own method the sheet's conduction edge lies at −0.17 eV from the Fermi level, so with 0.1 eV of smearing electrons enter that band and hold the Fermi level there; the electron barrier uses HSE06's edge with its spin–orbit shift, which lies at +0.17 eV from that one"]}, "run_times": ["starting structure from the learned potential PET-MAD, 2 runs (183 to 215 atoms): 97 to 116 s each on 16 vCPUs (AMD EPYC).", "r²SCAN+rVV10 relaxation in our DFT code, 2 runs (183 to 215 atoms): 1,233 to 2,518 s each on 60 vCPUs (AMD EPYC).", "r²SCAN+rVV10 single point in our DFT code, 2 runs (183 to 215 atoms): 392 to 409 s each on 60 vCPUs (AMD EPYC).", "r²SCAN+rVV10 single points on the whole and its two parts in our DFT code, 2 runs (183 to 215 atoms): 544 to 591 s each on 60 vCPUs (AMD EPYC)."]}